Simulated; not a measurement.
{"formula": "K3VO3S", "space_group": "P2_1/m", "property": "lattice thermal conductivity", "of": {"temperature_K": 600}, "method": {"name": "the phonons' Boltzmann equation with three-phonon, four-phonon and isotope scattering, and wave-like tunnelling between branches, on forces from r²SCAN", "program": "The DFT code, phono3py 4.13 and FourPhonon 1.3, with our own scripts for the force constants", "known_error": "In our tests near 300 K, some in PBEsol, crystals that were too anharmonic for this method or had imaginary modes came out at 0.3 to 4 times the measured value."}, "notes": ["The crystal is taken as perfectly ordered, and any mixing of its elements on one kind of site, as in a solid solution, would usually lower the conductivity, and greatly if their masses differ widely.", "An element's sites are numbered in the order in which the structure lists them.", "Wavevectors q are in the reciprocal axes of the conventional cell.", "The remaining notes are on the crystal's structure and ground state.", "In a chromate or an alkali metal's vanadate, the gap in r²SCAN can be too wide, as four were by 15 to 23% in our tests."], "caution": "Some of these results are doubtful; see the notes after them.", "structure": {"cell": {"a": 6.595, "b": 5.872, "c": 8.77, "beta": 103.12}, "sites": [["K", "2e", 0.1865, 0.25, 0.0313], ["K", "2e", 0.2551, 0.25, 0.4996], ["K", "2e", 0.7194, 0.25, 0.223], ["V", "2e", 0.8019, 0.25, 0.709], ["O", "2e", 0.6891, 0.25, 0.5157], ["O", "4f", 0.0485, 0.5161, 0.2425], ["S", "2e", 0.5556, 0.25, 0.8475]], "relaxed_in": "r²SCAN", "starting_structure": "a calculated one from the Materials Project"}, "values": {"conductivity_W_per_m_K": null}, "ground_state": {"method": "r²SCAN", "program": "dft", "energy_above_hull_meV_per_atom": 0, "magnetic_order": "none"}, "notes_on_the_results": {"notes": ["The conductivity isn't settled, since the calculation gives its phonons a mean width of 23.1% of their frequencies, counting none as over 100%, which is too wide for the method, whose limit is 8%. That width may be the method's error, since the crystal has stiff bonds, with phonons up to 922 cm⁻¹, and where such bonds swing, as in a molecular ion, this method can overstate four-phonon scattering. Without four-phonon scattering, whose calculated rates are unsure once they are so high, the mean width would be 7.6%. The fitted force constants give no imaginary phonon.", "The solution itself came to 0.54 W/(m K), as a mean over directions. That and the figures below may be far off, and count as no values. In our tests, crystals that were too anharmonic mostly came out at 0.4 to 0.9 times their measured conductivities, but CuI at 4 times. The force constants were fitted to the forces in 86 randomly displaced supercells, with Born charges found by perturbation theory with r²SCAN.", "By direction, the solution came to 0.44 W/(m K) along a, 0.59 along b and 0.57 along c, and its principal values are 0.44, 0.59 and 0.59. The lowest lies 10° from a.", "The heat capacity is 1.89 MJ/(m³ K). In displacements as large as classical thermal motion's, the cubic forces are 25% of the harmonic ones. The strongest bonds set that figure, which says little of a loosely held atom. Over all the modes, most of which carry little heat, the phonons' widths are on average 23.1% of their frequencies, and would be 7.6% without four-phonon scattering. Four-phonon collisions make 39% of the scattering of those that carry the heat.", "Half of the heat is carried by phonons below 40 cm⁻¹, and nine tenths below 190, in a spectrum that reaches 922 and whose widest gap runs from 488 to 841. Half is carried by free paths of over 2.2 nm, in modes that hold 0.75% of the heat capacity. Half is carried by phonons that are faster than 2.2 km/s, and half by those that live longer than 0.91 ps. These medians follow whichever modes still carry the heat, so more scattering can raise them.", "By frequency, in steps of 50 cm⁻¹ from zero, the shares of the heat are 60, 18, 7, 5, 0, 0, 1, 1, 0 and 4%, with 3% above 500. By branch, counted from the lowest at each wavevector, the first 6 carry 21, 28, 20, 3, 2 and 2%, and the other 42 together 24%.", "These are the 8 modes with the largest shares of the heat on this mesh of 567 wavevectors, each with its number of equivalent wavevectors, its frequency, speed and lifetime, and their joint share: branch 2 at q = (0, 1/9, 0), ×2, 18 cm⁻¹, 2.9 km/s, 8.7 ps, 3.2%; branch 3 at q = (1/9, 0, 0), ×2, 22 cm⁻¹, 4.0 km/s, 4.1 ps, 2.6%; branch 2 at q = (0, 0, 1/7), ×2, 15 cm⁻¹, 2.8 km/s, 9.1 ps, 2.6%; branch 3 at q = (0, 0, 1/7), ×2, 26 cm⁻¹, 4.4 km/s, 3.6 ps, 2.6%; branch 3 at q = (0, 1/9, 1/7), ×4, 40 cm⁻¹, 4.5 km/s, 1.7 ps, 2.5%; branch 3 at q = (0, 1/9, 0), ×2, 30 cm⁻¹, 4.5 km/s, 2.0 ps, 1.9%; branch 1 at q = (0, 0, 1/7), ×2, 14 cm⁻¹, 2.5 km/s, 7.8 ps, 1.9%; branch 2 at q = (1/9, 1/9, 0), ×4, 23 cm⁻¹, 2.6 km/s, 3.4 ps, 1.7%. The modes nearest Γ also stand for the longer waves that the mesh misses, so their shares, and those of the lowest frequencies, depend on the mesh. The four-phonon rates are sampled at random, so the lifetime and share of a mode that is scattered mostly that way can be far off.", "It would be 55% higher without four-phonon scattering, the same with one isotope of each element, and the same by relaxation times. Tunnelling between modes gives 64% of it, or 0.34 W/(m K), which is left out of the shares of the heat above. Our own correction for the longest sound waves, which phono3py's mesh samples poorly, gives 5% of the conductivity. In grains of 100 nm, whose walls scatter every phonon, it is 0.53 W/(m K), or 98% as much. That includes 0.34 W/(m K) of tunnelling, which was calculated again with the walls' scattering added to the modes' widths. Of the heat in those grains, tunnelling aside, half is carried below 42 cm⁻¹ and nine tenths below 197, and the lowest three branches carry 67%. With tunnelling, the conductivity within such a grain is 0.43 W/(m K) along a, 0.58 along b and 0.55 along c. Tunnelling isn't calculated again for the mean values without four-phonon scattering and with one isotope of each element, but is held at 0.34 W/(m K).", "By the fitted force constants, the lowest optical mode at Γ is 60 cm⁻¹, with 56% of its kinetic energy on K (41% on K2), 19% on O (17% on O2) and 18% on S; and the lowest mode of the waves that double the cell, at q = (1/2, 0, 0), is 32 cm⁻¹, with 66% of its kinetic energy on K (48% on K2 and 12% on K3) and 15% on O (12% on O1). Under 40 cm⁻¹ the fit can be off by tens of cm⁻¹, and can hide a weak instability. A mode can be low because its atoms are heavy, so these shares needn't show which atom is held most loosely.", "At 600 K its phonons are strongly damped. Heat then also shifts their frequencies, which is left out, and can change the value by a third or more. The widths and the four-phonon share may be too high, and the conductivity too low, since the crystal has stiff bonds, with phonons up to 922 cm⁻¹, and where such bonds swing, as in a molecular ion, this method can overstate four-phonon scattering.", "A separate calculation of its harmonic spectrum, by frozen waves, found no imaginary mode at its own wavevectors."]}, "run_times": {"this_property": ["Drawing of randomly displaced supercells: 2 s on 4 vCPUs (Intel Xeon).", "r²SCAN single point, 78 runs: from 7 s (64 atoms, 3 k-points) to 20 s (80 atoms, 6 k-points) on 16 vCPUs (AMD EPYC), summing to 15 min.", "r²SCAN single point, 12 runs: from 15 s (64 atoms, 2 k-points) to 20 s (48 atoms, 4 k-points) on 4 vCPUs (AMD EPYC), summing to 3.3 min.", "r²SCAN DFPT permittivity and Born charges with their ground state (16 atoms, 36 k-points, further k-points of its own for the field's response): 12 s on 16 vCPUs (AMD EPYC).", "phono3py and FourPhonon, phonon Boltzmann transport with three-phonon scattering and randomly sampled four-phonon processes, after a fit of force constants to given forces (16 atoms, 567 three-phonon q-points): 7.6 min on 16 vCPUs (Intel Xeon).", "Together these used 6.4 vCPU-hours."]}}